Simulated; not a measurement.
{"formula": "Li2SrCaBi2", "space_group": "P-3m1", "property": "refractive index and optical absorption", "method": {"name": "r²SCAN+rVV10 by independent particles, moved to HSE06's gap, without excitons, local fields, phonons or spin–orbit coupling", "program": "dft", "known_error": "In our test on PbTe, whose gap spin–orbit coupling nearly closes, this method falsely made it a solar cell of 28% efficiency."}, "notes": ["If p, d or f levels of Bi form a band edge, spin–orbit coupling mixes them, which can shrink the spread between polarisations.", "The onsets share the error of HSE06's gap. In our tests on 56 compounds of Tl, Pb or Bi, HSE06 without spin–orbit coupling missed the measured gap by 0.5 eV on average, and was usually too wide.", "The remaining notes are on the crystal's structure and ground state.", "Without spin–orbit coupling, the gap in r²SCAN+rVV10 of a compound of Pb, Bi or Po can be far wider than the real one, as it is in PbTe and Bi₂Te₃.", "With spin–orbit coupling a gap in r²SCAN+rVV10 is usually too narrow, so it needn't be nearer the real one than the gap without."], "caution": "Some of these results are doubtful; see the notes after them.", "structure": {"cell": {"a": 4.838, "c": 8.058}, "sites": [["Li", "2d", "1/3", "2/3", 0.3076], ["Sr", "1a", 0, 0, 0], ["Ca", "1b", 0, 0, 0.5], ["Bi", "2d", "1/3", "2/3", 0.7346]], "relaxed_in": "r²SCAN+rVV10", "starting_structure": "a calculated one from the Alexandria database"}, "values": {"refractive_index_at_long_wavelengths": 3.26, "electronic_permittivity": 10.6, "refractive_index_at_589_nm": 4.23, "refractive_index_at_589_nm_by_polarisation": {"across c": 4.28, "along c": 4.14}, "birefringence_at_long_wavelengths": 0.19, "birefringence_at_589_nm": 0.14, "abbe_number": null, "onset_of_direct_absorption_at_1_per_μm_eV": 1.27, "onset_above_band_gap_eV": 0.5, "onset_of_direct_absorption_at_10_per_μm_eV": 1.95, "direct_absorption_at_589_nm_per_μm": 15, "efficiency_of_an_ideal_solar_cell_0.5_μm_thick_by_direct_absorption_percent": 16.3}, "ground_state": {"method": "r²SCAN+rVV10", "program": "dft", "energy_above_hull_meV_per_atom": 12, "magnetic_order": "none"}, "notes_on_the_results": {"notes": ["Spin–orbit coupling takes much of HSE06's gap, so this spectrum, which lacks it, may be far from the real one.", "Every transition is moved up by 0.01 eV, which makes the least direct gap 1.21 eV, as in HSE06. The band gap in HSE06 is 0.77 eV, and without phonons nothing is absorbed between the two.", "The transition across r²SCAN+rVV10's least direct gap, at Γ, is allowed: its Kane energy 2|p|²/m is 1.77 eV, as a mean over polarisations (0.00 across c and 5.3 along c). Another strong transition lies only 0.09 eV higher, and isn't counted.", "Some polarisation reaches 1 per μm at 1.22 eV, and at 1.63 eV all of them do, a spread of 0.41 eV. By axis, it is first reached at 1.63 eV across c and 1.22 eV along c.", "Up to 8 eV, the mean ε₂, smoothed by 0.1 eV, has peaks of 22 at 2.8 eV and 13 at 4.1 eV.", "Light of 589 nm lies above the direct gap, so the index there is the real part of a complex one, which we haven't tested and which can change fast with the wavelength. The mean index rises by 0.6706 from 656 to 486 nm, for an Abbe number of 4.8, which doesn't count, since the crystal absorbs at or near those wavelengths.", "Sunlight (AM1.5G) offers 56.2 mA/cm² above the band gap of 0.77 eV, of which a film 500 nm thick on a mirror, with no reflection at its front, absorbs 36.8 by direct transitions. With only the radiative loss of a perfect absorber with that gap, a film's efficiency would be 16.3%. With so indirect a gap a real film also absorbs with a phonon's help, as silicon does, and could be far more efficient.", "Spin–orbit coupling, which is left out, narrows the least direct gap by 0.52 eV, and may move the onsets by as much. A solar cell's efficiency could be far from this one."]}, "run_times": {"this_property": ["HSE06 single point (6 atoms, 144 k-points): 12 s on 16 vCPUs (Intel Xeon).", "r²SCAN+rVV10 single point with independent-particle optics (6 atoms, 243 k-points, 68 bands, k·p interpolation between the k-points): 28 s on 4 vCPUs (Intel Xeon).", "r²SCAN+rVV10 single point with independent-particle optics (6 atoms, 243 k-points, 1 k-point for the optics, 20 empty bands): 24 s on 4 vCPUs (Intel Xeon).", "Together these used 6.7 vCPU-minutes."]}}